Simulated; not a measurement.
{"formula": "C12H8CdN4O2", "space_group": "P2_1/c", "property": "refractive index and optical absorption", "method": {"name": "r²SCAN+rVV10 by independent particles, moved to HSE06's gap, without excitons, local fields, phonons or spin–orbit coupling", "program": "dft", "known_error": "In our tests on 54 crystals with direct gaps over 1.2 eV, it missed the refractive index measured below the gap by 3% on average, while Abbe numbers were about a quarter too high, and absorption near the edge was often only half the measured."}, "notes": ["Local fields, which are strong in a molecule or a molecular ion, would lower the index most along its bonds, and can halve the birefringence, though they hardly changed a carbonate's.", "The onsets share the error of HSE06's gap. In our tests on 150 semiconductors to which it gave 1 to 4 eV, HSE06 missed the measured gap by 0.3 eV on average, and was up to about 1 eV too narrow in ionic ones.", "The remaining notes are on the crystal's structure and ground state.", "The gap in r²SCAN+rVV10 is typically 20 to 30% too narrow, by our tests."], "caution": "The crystal's structure or ground state is in some doubt; see the notes after the results.", "structure": {"cell": {"a": 5.26, "b": 10.531, "c": 10.496, "beta": 87.57}, "sites": [["Cd", "2a", 0, 0, 0], ["C", "4e", 0.0895, 0.2356, 0.1833], ["C", "4e", 0.2263, 0.1809, 0.7556], ["C", "4e", 0.2573, 0.0631, 0.2837], ["C", "4e", 0.3877, 0.2291, 0.8457], ["C", "4e", 0.4055, 0.1394, 0.3582], ["C", "4e", 0.4568, 0.644, 0.576], ["O", "4e", 0.2296, 0.6767, 0.556], ["N", "4e", 0.1023, 0.1094, 0.197], ["N", "4e", 0.4266, 0.0387, 0.9635], ["H", "4e", 0.0342, 0.7313, 0.89], ["H", "4e", 0.2094, 0.0793, 0.742], ["H", "4e", 0.2636, 0.5396, 0.7923], ["H", "4e", 0.4662, 0.5986, 0.0749]], "relaxed_in": "r²SCAN+rVV10", "starting_structure": "a measured one from the Crystallography Open Database"}, "values": {"refractive_index_at_long_wavelengths": 1.86, "electronic_permittivity": 3.46, "refractive_index_at_589_nm": 1.97, "refractive_index_at_589_nm_by_polarisation": {"at 40° from a": 1.67, "at 37° from c": 2.0, "along b": 2.2}, "birefringence_at_long_wavelengths": 0.419, "birefringence_at_589_nm": 0.527, "abbe_number": 7.4, "onset_of_direct_absorption_at_1_per_μm_eV": 2.98, "onset_above_band_gap_eV": 0.01, "onset_of_direct_absorption_at_10_per_μm_eV": 3.08, "direct_absorption_at_589_nm_per_μm": 0, "efficiency_of_an_ideal_solar_cell_0.5_μm_thick_by_direct_absorption_percent": 4.7}, "ground_state": {"method": "r²SCAN+rVV10", "program": "dft", "energy_above_hull_meV_per_atom": 232, "magnetic_order": "none"}, "notes_on_the_results": {"notes": ["Every transition is moved up by 0.79 eV, which makes the least direct gap 2.98 eV, as in HSE06. That is also its band gap, to within 0.02 eV.", "The transition across r²SCAN+rVV10's least direct gap, at Γ, is weak: its Kane energy 2|p|²/m is 0.34 eV, as a mean over polarisations. The first transition at that point whose mean Kane energy is 1 eV or more lies 2.32 eV higher.", "Some polarisation reaches 1 per μm at 2.98 eV, and at 3.11 eV all of them do, a spread of 0.13 eV. The first polarisation lies along c and the last at 5° from a, 85° apart.", "Up to 10 eV, the mean ε₂, smoothed, has 6 peaks, of which the lowest in energy and the most prominent are 4.6 at 3.2 eV, 5.1 at 5.7 eV, 4.9 at 6.3 eV and 1.4 at 8.8 eV.", "Sunlight (AM1.5G) offers 2.0 mA/cm² above the band gap of 2.97 eV, of which a film 500 nm thick on a mirror, with no reflection at its front, absorbs 1.9. With only the radiative loss of a perfect absorber with that gap, a film's efficiency would be 4.7%.", "The remaining notes are on the crystal's structure and ground state.", "Its volume ends 5% smaller than in the measured structure from which it began."]}, "run_times": {"this_property": ["HSE06 single point with band energies (54 atoms, 20 k-points, bands at 6 k-points): 40 s on 32 vCPUs (AMD EPYC).", "r²SCAN+rVV10 single point with independent-particle optics, 2 runs (54 atoms, 45 k-points): 54 s (1 k-point for the optics, 71 empty bands) and 6.5 min (137 empty bands) on 16 vCPUs.", "Together these used 2.3 vCPU-hours."]}}